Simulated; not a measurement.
{"formula": "Sr8NiMn2N8", "space_group": "C2/m", "property": "band gap", "method": {"name": "HSE06, without phonons or spin–orbit coupling", "program": "dft", "known_error": "In our tests on 44 magnetic insulators of 3d metals, HSE06 missed the measured gap, mostly an edge of absorption, by 0.7 eV on average, and was usually too wide."}, "notes": ["The least direct gap is taken within one spin.", "HSE06 can open a false gap in a magnetic chalcogenide, pnictide or intermetallic compound of V, Cr, Fe, Co or Ni that is really a metal, or make a real gap far too wide: in one of our tests three times the measured one.", "Coordinates of k are in the reciprocal axes of the conventional cell.", "The remaining notes are on the crystal's structure and ground state.", "r²SCAN can give a metal moments that are too large, or that the real one lacks, and can choose the wrong order."], "caution": "The crystal's structure or ground state is in some doubt; see the notes after the results.", "structure": {"cell": {"a": 18.569, "b": 5.319, "c": 7.49, "beta": 105.53}, "sites": [["Sr", "4i", 0.0988, 0, 0.4627], ["Sr", "4i", 0.1667, 0, 0.969], ["Sr", "4i", 0.2984, 0, 0.6932], ["Sr", "4i", 0.4731, 0, 0.2448], ["Ni", "2a", 0, 0, 0], ["Mn", "4i", 0.313, 0, 0.2939], ["N", "4i", 0.0229, 0, 0.7867], ["N", "4i", 0.2227, 0, 0.3267], ["N", "4i", 0.3245, 0, 0.0725], ["N", "4i", 0.3936, 0, 0.4885]], "relaxed_in": "r²SCAN", "starting_structure": "a guess, made by putting other elements into another crystal's structure, and relaxing or resizing it with learned potentials"}, "values": {"band_gap_eV": 0.83, "gap_type": "indirect, but nearly direct", "valence_top_at": "zone-boundary point k = (0, 0, 0.5)", "conduction_bottom_at": "zone-boundary point k = (1, 0, −0.5)", "least_direct_gap_eV": 0.86, "least_direct_gap_at": "zone-boundary point k = (1, 0, −0.5)"}, "ground_state": {"method": "r²SCAN", "program": "dft", "energy_above_hull_meV_per_atom": 0, "band_gap_eV": 0.0, "magnetic_order": "ferrimagnetic", "kind_of_order_is_decided_in_this_method": false}, "notes_on_the_results": {"notes": ["Both edges belong to the majority spin.", "The structure was relaxed as a metal's, since r²SCAN leaves it no gap.", "The remaining notes are on the crystal's structure and ground state.", "The magnetic order is undecided, since the lowest states are too close to rank with confidence.", "Without a U, r²SCAN may turn an insulating nitride with moments into a metal: in our tests HSE06 opened a gap of over 0.3 eV in 12 of 40 such metals."]}, "run_times": {"this_property": ["HSE06 single point with band energies, 2 runs (19 atoms, 48 k-points, bands at 5 k-points, spin-polarised): 90 to 94 s each on 16 vCPUs (AMD EPYC).", "HSE06 single point with band energies (19 atoms, 48 k-points, bands at 5 k-points, spin-polarised): 68 s on 32 vCPUs (AMD EPYC).", "PBEsol+U single point, 4 runs (19 atoms, 9 k-points, spin-polarised): 11 to 22 s each on 4 vCPUs (AMD EPYC), summing to 61 s.", "PBEsol+U search for the lowest filling of the orbitals (19 atoms, 9 k-points, spin-polarised, light settings): 52 s on 4 vCPUs (AMD EPYC).", "Together these used 93 vCPU-minutes."]}}